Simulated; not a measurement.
{"formula": "Mg2HgZnS4", "space_group": "I-42m", "property": "point defect", "of": {"defect": "Zn on Hg's site"}, "method": {"name": "r²SCAN supercell at one k-point, searched from several starting structures in PBEsol, corrected for its size, and set against HSE06's band edges", "program": "VASP 6.6.1, with our DFT code for the band edges and the permittivity, and pydefect 0.10.1 for the correction"}, "notes": ["Charges from +2 to −2 were calculated, in a supercell of 48 atoms whose images lie 10.6 Å apart. There, at one mean-value k-point, away from Γ, VASP relaxed 17 defect structures with PBEsol, and then, with r²SCAN, the best at each charge that the defect held. A relaxation stops, often at its first step in the second functional, once it is predicted to gain under 4 meV more in the first or 8 meV in the second, and that gain is counted. One that runs out of steps may have up to 50 meV left. The size correction (after Kumagai and Oba) uses a static permittivity of 9.2 to 9.3 by axis.", "An electron that might trap itself beside it wasn't sought. Only the nearest neighbours are listed, so longer bonds may be left out. HSE06 often makes so wide a gap too narrow, by a few tenths of an eV or, in the widest, by over 2 eV, so levels may lie further from one edge or both than is given, and one just inside the true gap may be missed. The edges' error also passes into the formation energies of charged states, and of those with a shallow or localised carrier.", "The remaining notes are on the crystal's structure and ground state.", "The gap in r²SCAN is typically 20 to 30% too narrow, by our tests."], "values": {"host_band_gap_eV": 2.79, "stable_charges": [0], "transition_levels": [], "formation_energy_with_fermi_level_at_valence_band_top_eV": {"+2": 0.62, "0": 0.09}, "formation_energy_with_fermi_level_in_mid_gap_eV": 0.09, "growth_for_these_energies": {"favours_the_defect": "most", "chemical_potentials_from_elements_at_0_K_eV": {"Zn": -1.48, "Hg": 0.0}, "in_equilibrium_with": ["the phases into which the crystal would decompose, in its place", "solid HgS from the Materials Project", "solid ZnS from the Materials Project"]}}, "structure": {"cell": {"a": 5.691, "c": 11.155}, "sites": [["Mg", "4d", 0, 0.5, 0.25], ["Hg", "2a", 0, 0, 0], ["Zn", "2b", 0, 0, 0.5], ["S", "8i", 0.2326, 0.2326, 0.374]], "relaxed_in": "r²SCAN", "starting_structure": "a calculated one from the Alexandria database"}, "ground_state": {"method": "r²SCAN", "program": "our DFT code", "energy_above_hull_meV_per_atom": 29, "magnetic_order": "none"}, "notes_on_the_results": {"notes": ["Aligned by the mean electrostatic potential, HSE06's valence-band top lies 0.43 eV below r²SCAN's, and its conduction-band bottom 0.18 eV above r²SCAN's, whose gap is 2.18 eV with the supercell's settings. These values leave out spin–orbit coupling, which hardly changes the ground state's gap. Unless it is said below, a deep level stays put while those edges move, so its depth changes by that edge's shift.", "The defect is neutral at every Fermi level, with no level in the gap. No positive state was found to be stable in the gap (though the crossing (+2/0) lies only 0.27 eV inside the valence band).", "At a charge of 0, it has 4 S at 2.39 Å, where Hg had 4 S at 2.57 Å.", "At a charge of +2 it or the atoms near it can rearrange, but the best such structure that was found misses being stable by 0.53 eV where it comes nearest: it has 4 S at 2.24 to 2.45 Å, where Hg had 4 S at 2.57 Å, and lies 0.5 Å off the site, and 2 S atoms have moved 1.0 to 1.1 Å off their sites, and two S have formed a bond of 2.13 Å.", "These energies put the crystal 29 meV per atom above its competing phases of other formulas, which is within the functional's error, so it is taken as level with them, which narrows the chemical potentials' range or fixes them."], "on_the_method": {"known_error": "This sort of defect wasn't checked systematically, but donors' levels deeper than 0.1 eV were 0.4 eV from measured ones on average, and anion vacancies' 0.6 eV; formation energies were 0.5 eV off for Schottky and Frenkel pairs, nearly all in halides, and a like calculation of neutral oxygen vacancies was 0.8 eV off."}}, "run_times": {"this_property": ["Our DFT code, r²SCAN single point (8 atoms, 75 k-points): 4 s on 4 vCPUs (AMD EPYC).", "Our DFT code, HSE06 single point (8 atoms, 75 k-points): 25 s on 16 vCPUs (AMD EPYC).", "Our DFT code, r²SCAN single point with band energies (8 atoms, 5×5×5 k-mesh, bands at 4 k-points): 6 s on 4 vCPUs (AMD EPYC).", "Our DFT code, r²SCAN DFPT Γ-point phonons, permittivity and Born charges with their ground state (8 atoms, 75 k-points, further k-points of its own for the field's response): 23 s on 16 vCPUs (AMD EPYC).", "pydefect, finite-size charge corrections, 16 runs: 2 to 4 s each on 4 vCPUs, summing to 39 s.", "Its runs, timed or not, include those on the perfect crystal, and any on an element, but not those behind its hull of competing phases."]}}